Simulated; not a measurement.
{"formula": "Na3YBr6", "space_group": "P2_1/c", "property": "surface energy and band edges", "of": {"face": "(1 0 -1)", "termination": "Br, with Br at 0.08 Å, Br at 0.19 Å and Na at 0.97 Å beneath it as cut"}, "method": {"name": "r²SCAN+rVV10 on a slab, with HSE06 for the band edges that are marked so", "program": "dft", "known_error": "In our tests on ten faces, ionisation energies were on average 0.4 eV off in HSE06 and 0.8 in r²SCAN, and up to 1.1 and 1.7 too low (MgO), and seven faces' affinities 0.3 and 0.4 eV off on average, and up to 0.9 and 1.2; the surface energy is untested."}, "notes": ["The band edges are the crystal's own, and leave out the face's states in the gap.", "The cut breaks 9.8 Na–Br (2.87 to 3.27 Å) and 2.5 Y–Br (2.77 Å) bonds per nm², for the two new faces together.", "The slab is bare and stoichiometric. A learned potential (PET-OMat) chose its cut and starting positions, from which r²SCAN+rVV10 relaxed it, with its middle held. A reconstruction may have been missed.", "The remaining notes are on the crystal's structure and ground state.", "The gap of a halide in r²SCAN+rVV10 is typically 25 to 35% too narrow, by our tests."], "structure": {"cell": {"a": 7.046, "b": 7.655, "c": 12.649, "beta": 122.91}, "sites": [["Na", "2a", 0, 0, 0], ["Na", "4e", 0.204, 0.0972, 0.7435], ["Y", "2d", 0.5, 0, 0.5], ["Br", "4e", 0.1058, 0.1786, 0.4288], ["Br", "4e", 0.2575, 0.688, 0.423], ["Br", "4e", 0.4077, 0.0574, 0.2574]], "relaxed_in": "r²SCAN+rVV10", "starting_structure": "a calculated one from the Materials Project", "slab": {"atoms": 60, "thickness_A": 21.1, "surface_cell": {"a": 7.65, "b": 10.62, "gamma": 90.0}}}, "values": {"surface_energy_J_per_m2": 0.39, "ionisation_energy_eV": 7.59, "electron_affinity_eV": 2.81, "ionisation_energy_hse06_eV": 8.04, "electron_affinity_hse06_eV": 2.5, "gap_at_face_eV": 4.15, "filled_surface_states_above_valence_top_eV": 0.62, "tensile_surface_stress_averaged_over_directions_N_per_m": 0.2, "outer_atoms_move_out_from_slab_middle_A": {"Br": 0.2}}, "ground_state": {"method": "r²SCAN+rVV10", "program": "dft", "energy_above_hull_meV_per_atom": 7, "magnetic_order": "none"}, "notes_on_the_results": {"notes": ["Relaxing forms new Na–Br bonds of 2.83 Å in place of severed ones.", "Another cut of this face gives 0.28 J/m²."]}, "run_times": {"this_property": ["The learned potential PET-OMat, first guess at the structure, which DFT may not use (20 atoms): 11 s on 4 vCPUs (AMD EPYC).", "The learned potential PET-OMat, screening and relaxations of candidate slabs, 3 runs (at most 128 atoms): from 84 s (1 face) to 7.8 min (15 faces) on 16 vCPUs, summing to 11 min.", "r²SCAN+rVV10 relaxation in a fixed cell, 7 runs (cell with vacuum): from 20 s (20 atoms, 9 k-points, 8 steps) to 64 s (60 atoms, 6 k-points, 7 steps) on 16 vCPUs (AMD EPYC), summing to 4.5 min.", "r²SCAN+rVV10 single point, 4 runs (20 atoms): from 14 s (3×3×3 k-mesh) to 27 s (9 k-points, cell with vacuum) on 4 vCPUs (AMD EPYC), summing to 70 s.", "r²SCAN+rVV10 single point, 9 runs (cell with vacuum): from 13 s (40 atoms, 4 k-points) to 25 s (60 atoms, 6 k-points) on 16 vCPUs (AMD EPYC), summing to 2.9 min.", "r²SCAN+rVV10 single point with band energies, 3 runs (60 atoms, 6 k-points, cell with vacuum): from 58 s (bands at 14 k-points) to 73 s (bands at 17 k-points) on 16 vCPUs (AMD EPYC), summing to 3.2 min.", "r²SCAN+rVV10 single point with band energies, 2 runs (20 atoms, bands at 1 k-point): 12 s (12 k-points) and 13 s (18 k-points) on 4 vCPUs (AMD EPYC).", "HSE06 single point with band energies (20 atoms, 12 k-points, bands at 3 k-points): 18 s on 16 vCPUs (AMD EPYC).", "HSE06 single point, 3 runs (40 atoms, 4 k-points, cell with vacuum): 61 to 69 s each on 16 vCPUs (AMD EPYC), summing to 3.2 min.", "Together these used 6.8 vCPU-hours.", "These runs were for 4 cuts of its faces together."]}}